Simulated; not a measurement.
{"formula": "Cu2MgGeTe4", "space_group": "I-42m", "property": "point defect", "of": {"defect": "N on Te's site"}, "method": {"name": "DD-RSH-CAM supercell at one k-point, with the atoms held where r²SCAN+rVV10 left them after a search in PBEsol, and corrected for its size", "program": "VASP 6.6.1, with our DFT code for the band gap and the permittivities, and pydefect 0.10.1 for the correction", "known_error": "Four deep acceptors' levels were 0.4 to 1.2 eV deeper than measured."}, "notes": ["Those differ slightly, which adds to the error of any difference between the runs, and can by itself fail a check.", "Charges from +1 to −1 were calculated, in a supercell of 48 atoms whose images lie 11.4 Å apart. There, at one mean-value k-point, away from Γ, VASP relaxed eight defect structures with PBEsol, and then, with r²SCAN+rVV10, the best at each charge that the defect held. A relaxation stops, often at its first step in the second functional, once it is predicted to gain under 4 meV more in the first or 8 meV in the second, and that gain is counted. One that runs out of steps may have up to 50 meV left. The size correction (after Kumagai and Oba) uses a static permittivity of 11.1 to 12.3 by axis, from our DFT code's perturbation theory with r²SCAN. That functional gives this crystal a direct gap of only 0.43 eV, so the permittivity is a rough one, from a coarse k-mesh that avoids the points of high symmetry.", "Only the nearest neighbours are listed, so longer bonds may be left out.", "A shallow level's depth isn't the hybrid's own, since the model takes its mass and permittivity from the study in r²SCAN.", "The remaining notes are on the crystal's structure and ground state.", "The ground state's two gaps alone don't show whether spin–orbit coupling has inverted the bands.", "r²SCAN+rVV10 puts Cu's and Ag's filled d levels too high, so such a compound's gap is typically 0.6 to 1.1 eV too narrow, and can close.", "With spin–orbit coupling a gap in r²SCAN+rVV10 is usually too narrow, unless the bands are inverted, so it needn't be nearer the real one than the gap without."], "caution": "Some of these results are doubtful; see the notes after them.", "structure": {"cell": {"a": 6.142, "c": 11.887}, "sites": [["Cu", "4d", 0, 0.5, 0.25], ["Mg", "2a", 0, 0, 0], ["Ge", "2b", 0, 0, 0.5], ["Te", "8i", 0.2379, 0.2379, 0.3636]], "relaxed_in": "r²SCAN+rVV10", "starting_structure": "a calculated one from the Alexandria database"}, "values": {"host_band_gap_eV": 1.1, "stable_charges": [0, -1], "transition_levels": [{"charges": "0/-1", "above_valence_band_eV": 0.05, "below_conduction_band_eV": 1.05, "kind": "shallow acceptor"}]}, "ground_state": {"method": "r²SCAN+rVV10", "program": "our DFT code", "energy_above_hull_meV_per_atom": 31, "magnetic_order": "none"}, "notes_on_the_results": {"notes": ["VASP then ran DD-RSH-CAM on two of the defect's structures and on the perfect cell, with the atoms held. Those are the states that were stable in r²SCAN or might become so, and the hybrid hasn't tested any other charge. The valence-band top is the perfect cell's highest level, moved by r²SCAN's step from its k-point to the true top, and the gap of 1.1 eV is DD-RSH-CAM's by our DFT code. These values leave out spin–orbit coupling, which narrows the ground state's gap by 0.15 eV. DD-RSH-CAM's share of exact exchange falls from 100% at short range to 8% at long range, which is the inverse of the crystal's electronic permittivity, and is half way between at 0.4 Å. In our tests DD-RSH-CAM gives Cu₂O its measured gap, but makes those of CuCl, CuBr and CuI 0.5 to 0.8 eV too wide.", "As the Fermi level rises through the gap, the defect's charge goes from 0 to −1. (0/−1) is shallow: no deeper state of its hole was found, and a hydrogen-like model with a calculated band mass of 0.45 free-electron masses binds it by roughly 0.046 eV. No positive state was found to be stable in the gap.", "Counting from the valence-band top, the study from r²SCAN+rVV10's energies, in HSE06's gap of 0.9 eV, has (0/−1) shallow, about 0.046 eV from the valence-band top by a hydrogen-like model.", "At a charge of −1, it has 1 Ge at 1.87 Å, 2 Cu at 1.97 Å and 1 Mg at 2.06 Å, where Te had 2 Cu at 2.56 Å, 1 Ge at 2.63 Å and 1 Mg at 2.79 Å, and lies 0.3 Å off the site, and 2 Cu atoms have moved 0.8 Å towards the defect's site.", "In DD-RSH-CAM some of the charge is in a band at a charge of 0, so that state is left out.", "At a charge of −1, DD-RSH-CAM leaves a force of 1.3 eV/Å, net of any in the perfect cell, on an atom, so that state might gain up to some tenths of an eV by relaxing.", "These further numbers aren't settled. A state at a charge of 0 isn't counted, since some of the charge is in a band. If it is counted, then by DD-RSH-CAM's own states, at 0 and −1, (0/−1) lies 0.11 eV above the valence-band top. The energy of so spread a hole depends on the cell. At its one k-point, the perfect crystal's highest filled level lies 0.14 eV below the valence-band top, and the hole gains up to 0.14 eV by exchange with itself."]}, "run_times": {"this_property": ["Our DFT code, r²SCAN DFPT permittivity and Born charges with their ground state (8 atoms, 200 k-points, further k-points of its own for the field's response): 4.5 min on 4 vCPUs (Intel Xeon).", "Our DFT code, RPA@r²SCAN dielectric matrix at one q-point with its ground state (8 atoms, 4 k-points, 935 empty bands, 150 eV screening cutoff): 22 s on 16 vCPUs (AMD EPYC).", "Our DFT code, DD-RSH-CAM single point (8 atoms, 75 k-points): 44 s on 16 vCPUs (AMD EPYC).", "Our DFT code, DD-RSH-CAM's screened stand-in single point with band energies (8 atoms, 75 k-points, bands at 2 k-points): 88 s on 16 vCPUs (AMD EPYC).", "Our DFT code, r²SCAN single point, 2 runs (8 atoms): 12 s (75 k-points) and 17 s (200 k-points) on 4 vCPUs (Intel Xeon 6975P-C).", "Our DFT code, r²SCAN single point with band energies, 3 runs (8 atoms): from 18 s (75 k-points, bands at 4 k-points) to 72 s (5×5×5 k-mesh, bands at 70 k-points) on 4 vCPUs, summing to 1.9 min.", "Our DFT code, HSE06 single point with band energies (8 atoms, 75 k-points, bands at 2 k-points): 58 s on 16 vCPUs (AMD EPYC).", "Our DFT code, HSE06 single point (8 atoms, 75 k-points): 30 s on 16 vCPUs (AMD EPYC).", "Our DFT code, r²SCAN DFPT permittivity and Born charges with their ground state (8 atoms, 32 k-points): 7.1 min on 4 vCPUs (Intel Xeon 6975P-C).", "Our DFT code, r²SCAN DFPT Γ-point phonons with their ground state (8 atoms, 32 k-points): 16 min on 4 vCPUs (AMD EPYC 9R45).", "pydefect, finite-size charge corrections, 8 runs: 2 s each on 4 vCPUs (AMD EPYC), summing to 16 s.", "Its runs, timed or not, include those on the perfect crystal, and the semilocal search for the defect's structures."]}}